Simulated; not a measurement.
{"formula": "NaBH4", "space_group": "P4_2/nmc", "property": "relaxed structure and ground state", "method": {"name": "B3LYP", "program": "dft", "in_general": "The crystal is relaxed with density functional theory in a plane-wave PAW code, using B3LYP, a hybrid functional that was fitted to molecules, with a fifth of exact exchange, with spin. DFT starts from a learned potential's guess (PET-MAD or PET-OMat) where that lies near the starting structure, and from the starting structure too where the guess goes far. A few collinear magnetic orders are tried wherever a moment survives, and the relaxation keeps the starting symmetry unless such an order lowers it. All this is at 0 K, for perfectly ordered crystals, without zero-point energy, spin–orbit coupling, a Hubbard U or long-range dispersion forces. Here r²SCAN relaxes each crystal first and searches its magnetic orders. B3LYP then relaxes it again on a coarser k-mesh, and its energy is corrected to the usual mesh by the change that r²SCAN shows between the two. In HSE06, where we tested it, that leaves an error of about 2 meV per atom in an insulator, and up to 20 in a metal. Where both functionals give a crystal no moments and a gap of over 0.15 eV, and r²SCAN shows that the coarser mesh displaces its structure, that is corrected in the same way.", "caveats": ["At room temperature it is cubic, with its BH₄ ions oriented at random. This is the ordered tetragonal form that it takes when cold."]}, "values": {"volume_Å3_per_atom": 9.41, "density_g_per_cm3": 1.11, "formation_energy_eV_per_atom": -0.411, "band_gap_eV": 8.16, "least_direct_gap_eV": 8.21, "magnetic_order": "none"}, "structure": {"origin_choice": 2, "cell": {"a": 4.384, "c": 5.877}, "sites": [["Na", "2a", 0.75, 0.25, 0.75], ["B", "2b", 0.75, 0.25, 0.25], ["H", "8g", 0.25, 0.523, 0.6314]], "relaxed_in": "B3LYP", "starting_structure": "a calculated one from the Materials Project", "before_relaxation": {"space_group": "P4_2/nmc", "origin_choice": 2, "cell": {"a": 4.276, "c": 5.799}, "sites": [["Na", "2a", 0.75, 0.25, 0.75], ["B", "2b", 0.75, 0.25, 0.25], ["H", "8g", 0.25, 0.5168, 0.6293]]}}, "notes_on_the_results": {"notes": ["Relaxed NaBH₄: space group P4_2/nmc, 12 atoms in the primitive cell, 9.41 Å³ per atom, 1.11 g/cm³", "Neighbours: Na has 12 H (4 at 2.45 and 8 at 2.59 Å). B has 4 H at 1.22 Å. H has 1 B at 1.22 Å and 3 Na (1 at 2.45 and 2 at 2.59 Å).", "Formation energy: −0.411 eV per atom, from bcc Na (space group Im-3m), α-rhombohedral B (space group R-3m) and H₂ molecules.", "Magnetism: no moments.", "r²SCAN had relaxed the crystal to 8.92 Å³ per atom.", "Band gap (B3LYP): 8.16 eV, indirect, from Γ to a point near k = (0, 0, 0.22). At their nearest, the two edges' k-points lie 0.23 Å⁻¹ apart. The least direct gap is 8.21 eV, at a point near k = (0, 0, 0.19). On this structure r²SCAN's gap is 6.89 eV, and its least direct gap is 6.94 eV. Here k is in the reciprocal axes of the conventional cell."]}, "run_times": {"this_calculation": ["r²SCAN single point, 3 runs (12 atoms): from 3 s (32 k-points) to 4 s (360 k-points) on 4 vCPUs, summing to 11 s.", "r²SCAN relaxation (12 atoms, 96 k-points, 8 steps): 6 s on 4 vCPUs (Intel Xeon).", "r²SCAN relaxation (12 atoms, 360 k-points, 2 steps): 3 s on 16 vCPUs (AMD EPYC).", "B3LYP relaxation (12 atoms, 32 k-points, 6 steps): 14 s on 16 vCPUs (AMD EPYC).", "r²SCAN single point with band energies, 2 runs (12 atoms, 72 k-points): 4 s (bands at 17 k-points) and 5 s (bands at 78 k-points) on 4 vCPUs (AMD EPYC).", "B3LYP single point with band energies (12 atoms, 54 k-points, bands at 4 k-points): 6 s on 16 vCPUs (AMD EPYC).", "Together these used 7.9 vCPU-minutes."]}}